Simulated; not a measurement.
{"material": "amorphous Ge₅₄Nb₄₆ oxide", "family": "optical oxide films and glasses", "design": {"base": "Ge", "second": "Nb", "second_percent": 46, "third": null, "third_percent": 0, "fourth": null, "fourth_percent": 0}, "nominal_atomic_percent": {"Ge": 16.72, "Nb": 14.24, "O": 69.04}, "method": "One cell of this glass, which learned potentials quenched from the melt and DFT then relaxed. One cell's values scatter about the glass's. Springs kept the hot anions from pairing. So fast a quench leaves more disorder than a real glass has, and the composition may really crystallise or unmix. VASP then calculated the cells in r²SCAN+rVV10 at one k-point, without spin. A cell counts as relaxed if no force is over 0.15 eV/Å. A learned potential proposes how the ions follow a strain or a field, and directions in which it slides are pinned. That can leave one cell's modulus a fifth too high. The moduli are Voigt's averages, an upper bound. Neighbours are counted within 1.32 times the cation's usual distance to its three nearest anions, and their means are over the cations. The mean bond length averages each kind of bond's median. The formation energy is from the elements' crystals and molecules, whose runs had their own cutoff and k-meshes, with no correction. The electrons' responses are plain r²SCAN's. The spectrum is of independent electrons on a finer mesh, with the empty bands raised by HSE06's shift. Tauc's line is fitted where α is 30,000 to 200,000 per cm, and no gap is given where it ends well below the cells' lowest transitions. The index is at 633 nm, from ε∞ in a finite field, with that spectrum's dispersion.", "check_against_measurements": {"summary": "Against measurements on dense films and bulk glasses of oxides and oxynitrides, this method's mean error, and its root-mean-square error in a change, were: density 1% low and 5% (45 cases); Young's modulus 18% low and 21% (29 cases); index 1% high and 3% (34 cases); dielectric constant κ 3% low and 37% (76 cases); Tauc gap 13% low and 23% (31 cases, and 1 with no value). Over amorphous materials of all sorts, they were 1% high and 2% for 50 bond lengths, and 1% high and 13% for 53 coordination numbers. No formation energy or thermal conductivity was compared.", "properties": {"density": {"bar": "met", "least_change_taken_as_resolved": "12%"}, "Young's modulus": {"bar": "missed, with an error in a change of 21% (23% among films), against a bar of 11% and 64% for predicting no change", "least_change_taken_as_resolved": "26%"}, "refractive index": {"bar": "missed, with an error in a change of 4.1% among films, against a bar of 3.5% and 19% for predicting no change", "least_change_taken_as_resolved": "7%"}, "dielectric constant κ": {"bar": "missed, with an error in a change of 37% (45% among films), against a bar of 15% and 90% for predicting no change", "least_change_taken_as_resolved": "57%"}, "Tauc gap": {"bar": "missed, with an error in a change of 23%, against a bar of 9% and 39% for predicting no change", "least_change_taken_as_resolved": "26%"}, "mean bond length": {"bar": "missed, with an error in a change of 2.7% among films, against a bar of 2% and 22% for predicting no change", "least_change_taken_as_resolved": "4%"}, "mean coordination number": {"bar": "missed, with an error in a change of 13% (15% among films), against a bar of 10% and 69% for predicting no change", "least_change_taken_as_resolved": "17%"}}}, "atoms_in_the_cell": {"Ge": 16, "Nb": 14, "O": 67}, "density_g_per_cm3": 3.768, "youngs_modulus_gpa": 50.585, "mean_coordination": 4.6, "mean_bond_length_angstrom": 1.841, "formation_energy_ev_per_atom": -2.255, "static_dielectric_constant": 9.638, "refractive_index": 1.825, "tauc_gap_ev": 4.658, "bulk_modulus_gpa": 34.676, "shear_modulus_gpa": 20.123, "electronic_dielectric_constant": 3.211, "hse06_gap_between_levels_at_gamma_ev": 4.353, "failures": [], "structure_from_the_learned_potential": {"cubic_cell_side_angstrom": 11.586, "positions_angstrom": {"Ge": [[2.644, 0.743, 2.247], [10.763, 8.986, 10.17], [1.264, 3.996, 0.635], [8.528, 8.23, 5.108], [1.825, 3.773, 8.67], [6.419, 6.29, 3.821], [7.571, 8.762, 10.865], [5.554, 3.895, 5.553], [10.2, 4.04, 8.217], [9.947, 2.02, 5.967], [3.922, 7.991, 4.787], [11.062, 6.367, 0.172], [3.329, 8.943, 1.99], [3.3, 3.449, 3.673], [4.051, 5.342, 9.896], [3.421, 5.984, 7.096]], "Nb": [[6.697, 3.6, 8.626], [6.144, 11.452, 9.616], [11.193, 10.901, 7.366], [11.115, 7.49, 3.51], [8.705, 10.157, 2.347], [2.61, 1.129, 10.484], [3.996, 6.111, 1.584], [11.215, 0.238, 0.403], [8.23, 5.723, 10.174], [0.027, 3.799, 3.819], [7.698, 10.824, 6.233], [5.377, 10.782, 3.485], [1.159, 10.489, 4.288], [8.887, 1.315, 9.907]], "O": [[3.327, 7.756, 0.717], [6.211, 11.172, 5.217], [10.202, 1.689, 11.222], [1.744, 3.717, 4.518], [1.981, 0.571, 3.929], [7.964, 9.164, 0.923], [4.981, 9.503, 2.113], [6.862, 1.74, 9.348], [1.832, 2.628, 11.347], [4.696, 5.584, 11.47], [0.227, 3.527, 2.025], [3.929, 9.724, 4.617], [10.194, 7.78, 5.216], [2.39, 4.798, 10.006], [11.573, 7.495, 10.524], [7.044, 11.104, 2.615], [9.704, 11.533, 1.646], [10.454, 2.4, 4.326], [11.219, 1.173, 6.818], [4.357, 0.324, 9.744], [11.104, 10.824, 3.891], [9.033, 8.846, 9.868], [4.427, 2.77, 4.836], [8.895, 2.929, 8.725], [2.944, 7.328, 6.079], [4.001, 6.583, 8.657], [4.969, 3.981, 9.218], [2.118, 4.812, 7.267], [3.275, 0.519, 0.566], [9.945, 8.652, 2.634], [0.851, 0.767, 1.589], [8.012, 6.983, 3.985], [5.561, 7.417, 4.87], [1.039, 10.413, 6.234], [6.644, 4.647, 4.412], [0.036, 6.787, 1.759], [7.486, 4.143, 10.617], [9.73, 10.328, 6.562], [0.035, 4.788, 11.284], [8.516, 1.017, 6.005], [11.542, 9.663, 8.782], [1.004, 8.457, 3.97], [9.323, 6.237, 0.08], [7.624, 8.856, 6.469], [4.773, 5.209, 6.366], [5.82, 6.428, 2.19], [9.823, 0.204, 8.892], [7.358, 5.288, 8.351], [8.366, 9.839, 4.314], [2.861, 2.554, 2.262], [7.02, 7.137, 10.547], [11.059, 5.521, 4.032], [3.326, 7.527, 3.154], [1.036, 0.209, 10.417], [2.397, 5.131, 1.259], [2.22, 10.232, 2.324], [6.197, 9.695, 10.307], [11.03, 9.995, 11.576], [9.846, 5.527, 9.025], [2.628, 2.239, 8.828], [10.026, 3.737, 6.49], [6.418, 3.06, 6.824], [4.377, 0.566, 2.964], [0.134, 3.401, 8.744], [6.787, 11.058, 7.892], [4.024, 4.968, 3.248], [7.752, 0.076, 10.793]]}}, "structure_relaxed_by_dft": {"cubic_cell_side_angstrom": 11.592, "positions_angstrom": {"Ge": [[2.651, 0.74, 2.247], [10.759, 8.99, 10.168], [1.275, 3.99, 0.628], [8.552, 8.242, 5.105], [1.82, 3.766, 8.685], [6.423, 6.29, 3.834], [7.56, 8.77, 10.857], [5.554, 3.891, 5.566], [10.197, 4.048, 8.219], [9.937, 2.024, 5.958], [3.914, 7.99, 4.787], [11.071, 6.372, 0.16], [3.321, 8.945, 1.982], [3.29, 3.455, 3.677], [4.053, 5.346, 9.917], [3.426, 5.982, 7.11]], "Nb": [[6.697, 3.596, 8.645], [6.144, 11.467, 9.611], [11.207, 10.92, 7.37], [11.142, 7.518, 3.503], [8.7, 10.152, 2.328], [2.613, 1.115, 10.483], [4.0, 6.111, 1.598], [11.226, 0.241, 0.412], [8.225, 5.736, 10.167], [0.001, 3.817, 3.817], [7.709, 10.823, 6.231], [5.381, 10.783, 3.48], [1.198, 10.501, 4.331], [8.908, 1.305, 9.913]], "O": [[3.328, 7.754, 0.71], [6.207, 11.145, 5.224], [10.21, 1.685, 11.241], [1.721, 3.734, 4.506], [2.009, 0.576, 3.937], [7.95, 9.144, 0.919], [4.987, 9.486, 2.127], [6.866, 1.739, 9.398], [1.827, 2.614, 11.346], [4.711, 5.582, 11.49], [0.243, 3.535, 2.03], [3.901, 9.727, 4.609], [10.224, 7.801, 5.21], [2.389, 4.792, 10.026], [11.591, 7.505, 10.522], [7.043, 11.104, 2.611], [9.719, 11.528, 1.67], [10.433, 2.407, 4.313], [11.21, 1.188, 6.82], [4.353, 0.321, 9.734], [11.149, 10.862, 3.951], [9.026, 8.826, 9.862], [4.41, 2.772, 4.856], [8.898, 2.917, 8.721], [2.94, 7.319, 6.083], [4.003, 6.589, 8.675], [4.965, 3.982, 9.231], [2.131, 4.795, 7.275], [3.28, 0.526, 0.559], [9.96, 8.687, 2.643], [0.853, 0.774, 1.602], [8.019, 7.002, 3.974], [5.567, 7.441, 4.867], [1.074, 10.438, 6.27], [6.662, 4.65, 4.44], [0.033, 6.812, 1.747], [7.494, 4.15, 10.62], [9.741, 10.356, 6.557], [0.037, 4.788, 11.287], [8.498, 1.023, 5.995], [11.53, 9.66, 8.773], [1.033, 8.487, 3.955], [9.328, 6.251, 0.063], [7.648, 8.856, 6.478], [4.792, 5.222, 6.379], [5.828, 6.418, 2.196], [9.859, 0.204, 8.891], [7.347, 5.291, 8.357], [8.376, 9.852, 4.306], [2.877, 2.556, 2.257], [7.0, 7.14, 10.541], [11.062, 5.551, 4.021], [3.328, 7.519, 3.149], [1.027, 0.192, 10.447], [2.404, 5.131, 1.264], [2.229, 10.256, 2.311], [6.184, 9.711, 10.309], [10.999, 10.002, 11.578], [9.844, 5.543, 9.022], [2.61, 2.22, 8.829], [10.019, 3.747, 6.485], [6.418, 3.05, 6.843], [4.394, 0.568, 2.959], [0.124, 3.399, 8.753], [6.818, 11.064, 7.903], [4.029, 4.981, 3.273], [7.791, 0.035, 10.774]]}}, "run_times": ["melt and quench on the learned potential PET-MAD-S 1.6 (with VASP's single points, to correct its pressure), 6 runs (97 to 100 atoms): 5,330 to 10,030 s each on 4 vCPUs (AMD EPYC, Intel Xeon).", "r²SCAN+rVV10 relaxation in VASP, 6 runs (97 to 100 atoms): 824 to 2,080 s each on 16 vCPUs (AMD EPYC, Intel Xeon).", "r²SCAN response to a field in VASP, 4 runs (97 to 100 atoms): 2,115 to 4,668 s each on 16 vCPUs (AMD EPYC, Intel Xeon).", "r²SCAN+rVV10 force constants in VASP, 4 runs (97 to 100 atoms): 1,403 to 2,148 s each on 16 vCPUs (AMD EPYC, Intel Xeon).", "r²SCAN+rVV10 elastic constants in VASP, 6 runs (97 to 100 atoms): 1,696 to 3,983 s each on 16 vCPUs (AMD EPYC, Intel Xeon).", "HSE06 levels in VASP, 4 runs (97 to 100 atoms): 343 to 457 s each on 16 vCPUs (AMD EPYC).", "r²SCAN optical spectrum in VASP, 4 runs (97 to 100 atoms): 995 to 1,513 s each on 16 vCPUs (AMD EPYC, Intel Xeon).", "r²SCAN response to a field in VASP (again, by damped steps, as the Born charges had missed their sum rule), 3 runs (97 to 100 atoms): 6,866 to 11,798 s each on 16 vCPUs (AMD EPYC)."]}